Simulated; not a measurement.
{"formula": "ZrCr2", "space_group": "Cmcm", "property": "Bader charges", "method": {"name": "r²SCAN, with Bader's analysis of the density", "program": "our DFT code", "known_error": "In our tests on over 100 crystals, our DFT code's and VASP's mean charges of an element differed by 0.01 e in the median, and by about 0.3 e at most, in perchlorates, where our DFT code's match a calculation with all the electrons."}, "notes": ["Sites are numbered by element in the order of the structure's list, and are given only where an element's atoms differ by 0.05 e or more.", "A Bader charge is not an oxidation state: in a salt it's usually smaller, and in an alloy it also counts how the atoms share the space.", "Our own script averages the atoms' charges, and gives any maximum of the density on a bond between two like atoms of a non-metal or metalloid to those atoms.", "Electrons between the atoms, as in an electride, count as an atom's unless the density has a maximum there.", "The remaining notes are on the crystal's structure and ground state.", "r²SCAN puts the magnetic metals Cr, Fe and Co too low in energy beside many of their compounds, so one that has been made can seem unstable, most of all where that element is among its competing phases.", "r²SCAN can give a metal moments that are too large, or that the real one lacks, and can choose the wrong order.", "r²SCAN's large moments on Cr made several metals' volumes over 5% too large in our tests."], "caution": "The crystal's structure or ground state is in some doubt; see the notes after the results.", "values": {"mean_charges_e": {"Zr": 1.12, "Cr": -0.56}, "charges_of_unlike_sites_e": {"Cr1": -0.56, "Cr2": -0.59, "Cr3": -0.57, "Cr4": -0.57, "Cr5": -0.53}, "mean_basin_volumes_Å3": {"Zr": 16.2, "Cr": 16.9}}, "structure": {"cell": {"a": 5.386, "b": 8.686, "c": 17.063}, "sites": [["Zr", "8f", 0, 0.1458, 0.1559], ["Zr", "8f", 0, 0.4851, 0.0934], ["Cr", "4a", 0, 0, 0], ["Cr", "4c", 0, 0.6316, 0.25], ["Cr", "8d", 0.25, 0.25, 0], ["Cr", "8f", 0, 0.1862, 0.6245], ["Cr", "8g", 0.2488, 0.8899, 0.25]], "relaxed_in": "r²SCAN", "starting_structure": "a calculated one from the Materials Project"}, "ground_state": {"method": "r²SCAN", "program": "our DFT code", "energy_above_hull_meV_per_atom": 127, "magnetic_order": "ferrimagnetic"}, "notes_on_the_results": {"notes": ["The remaining notes are on the crystal's structure and ground state.", "The crystal's relaxation began in space group P6_3/mmc with 24 atoms in the primitive cell, and didn't keep that symmetry.", "Another structure of this formula, one from the Materials Project in space group I4_1/amd, lies 8 meV per atom below the crystal.", "A non-collinear magnetic order, of which none was calculated, is likely to be lower."]}, "run_times": {"this_property": ["Our DFT code, r²SCAN single point with Bader charges (24 atoms, 300 k-points, spin-polarised): 2.7 min on 16 vCPUs (AMD EPYC)."]}}